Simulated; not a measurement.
{"series": "RuO3(OH)* → RuO3* + OH*, on the clean faces of conductors", "what_changes": "the face", "about": "These values are gathered from the members' own records, and the series may have further members that aren't given here. A pair of members is compared in the methods that have both. The methods disagree on it if two put it in opposite orders, each by more than any stated margin, and it's otherwise too close to tell if one is within that margin. Signs are counted likewise. A percentage is null where the mean size is within the margin. Agreement between methods doesn't show that they're right.", "quantities": [{"quantity": "the barrier, as the rise from the reactants to the highest of them, the top and the products, in eV", "methods_and_checks": ["Plane-wave PAW DFT. rev-vdW-DF2 made the structures and vibrations, from starts that learned potentials proposed, and r²SCAN+rVV10, optB88-vdW and RPBE are single points on those structures. optB88-vdW is close kin to rev-vdW-DF2, so their agreement shows little, and RPBE has no dispersion, so it binds large fragments too weakly. A star marks what is adsorbed. Each fragment is alone in its cell on a clean face, where a film that grows is crowded and rough. Energies are electronic, with no zero-point energy unless they say so. Against 15 barriers of small molecules on Ru, Rh, Ir and NiAl, derived from measurements (three are those of functionals that match molecular beams, one of them RPBE), the mean absolute error was 0.41 eV (46% of the mean size) in rev-vdW-DF2, 0.50 (55%) in r²SCAN+rVV10, 0.35 (39%) in optB88-vdW and 0.16 (18%) in RPBE. On average rev-vdW-DF2 put the 7 from the gas 0.56 eV (77%) too low, the 5 splittings on the surface 0.29 eV (31%) too low and the 3 recombinations 0.28 eV (22%) too high. In rev-vdW-DF2, 29 differences between them of over 0.2 eV (0.87 on average) were 58% off, and 86% had the right sign. So rev-vdW-DF2 missed our pass mark (0.2 eV and 25%, with differences under 50% off and 85% right in sign). RPBE met it. Trends between faces are barely tested. No measured case had a halogen, a precursor or a large ligand, or was on Mo or a silicide. In all 26 whole reactions that were checked against tabulated enthalpies (of metal halides, carbonyls and RuO₄), all four methods put the way from the gaseous precursor to the film too far uphill, by a mean 1.6 to 1.9 eV a molecule (47% to 57% of the mean size). Their spread doesn't show this error, and how it's shared among the steps is unknown."], "members": [{"member": "CsCl-type RuSi(110)", "note": "On the lowest proposed path DFT couldn't converge this step's saddle, so the barrier is only an estimate, which may be too high or too low. The top moves an atom of the slab by 1.6 Å, so it doesn't simply lie on the face as that was cut.", "rev-vdW-DF2": 0.66, "r²SCAN+rVV10": 0.33, "optB88-vdW": 0.7, "RPBE": 0.89}, {"member": "Ru(0001)", "rev-vdW-DF2": 0.12, "r²SCAN+rVV10": 0.18, "optB88-vdW": 0.1, "RPBE": 0.0}, {"member": "Ru(10-11)", "rev-vdW-DF2": 0.44, "r²SCAN+rVV10": 0.52, "optB88-vdW": 0.44, "RPBE": 0.39}, {"member": "Ru(10-15)", "rev-vdW-DF2": 0.28, "r²SCAN+rVV10": 0.3, "optB88-vdW": 0.28, "RPBE": 0.23}, {"member": "RuAl(100)", "rev-vdW-DF2": 0.33, "r²SCAN+rVV10": 0.48, "optB88-vdW": 0.33, "RPBE": 0.24}, {"member": "RuAl(110)", "note": "Further bonds part past its top.", "rev-vdW-DF2": 0.13, "r²SCAN+rVV10": 0.12, "optB88-vdW": 0.08, "RPBE": 0.39}], "agreement": {"margin": 0.05, "all methods but RPBE": {"on_each_member's_sign": {"agree": 6, "disagree": 0}, "on_each_pair's_order": {"agree": 9, "disagree": 2, "too_close_to_tell": 4}}, "all methods": {"on_each_member's_sign": {"agree": 5, "disagree": 0, "too_close_to_tell": 1}, "on_each_pair's_order": {"agree": 6, "disagree": 5, "too_close_to_tell": 4}}, "r²SCAN+rVV10 against rev-vdW-DF2": {"on_each_member's_sign": {"agree": 6, "disagree": 0}, "on_each_pair's_order": {"agree": 9, "disagree": 2, "too_close_to_tell": 4}, "mean_difference": -0.005, "mean_absolute_difference_as_percent_of_the_mean_size": 33.2, "mean_absolute_difference_in_changes_between_members_as_percent_of_their_mean_size": 73.6}, "optB88-vdW against rev-vdW-DF2": {"on_each_member's_sign": {"agree": 6, "disagree": 0}, "on_each_pair's_order": {"agree": 13, "disagree": 0, "too_close_to_tell": 2}, "mean_difference": -0.005, "mean_absolute_difference_as_percent_of_the_mean_size": 5.6, "mean_absolute_difference_in_changes_between_members_as_percent_of_their_mean_size": 13.9}, "RPBE against rev-vdW-DF2": {"on_each_member's_sign": {"agree": 5, "disagree": 0, "too_close_to_tell": 1}, "on_each_pair's_order": {"agree": 10, "disagree": 2, "too_close_to_tell": 3}, "mean_difference": 0.03, "mean_absolute_difference_as_percent_of_the_mean_size": 40.8, "mean_absolute_difference_in_changes_between_members_as_percent_of_their_mean_size": 77.7}}}, {"quantity": "the reaction's energy, in eV", "methods_and_checks": ["Plane-wave PAW DFT. rev-vdW-DF2 made the structures and vibrations, from starts that learned potentials proposed, and r²SCAN+rVV10, optB88-vdW and RPBE are single points on those structures. optB88-vdW is close kin to rev-vdW-DF2, so their agreement shows little, and RPBE has no dispersion, so it binds large fragments too weakly. A star marks what is adsorbed. Each fragment is alone in its cell on a clean face, where a film that grows is crowded and rough. Energies are electronic, with no zero-point energy unless they say so. Against 9 binding energies of H, O and small molecules on Ru, Rh and Ir, derived from measurements, the mean absolute error was 0.33 eV (29% of the mean size) in rev-vdW-DF2, 0.49 (43%) in r²SCAN+rVV10, 0.33 (29%) in optB88-vdW and 0.29 (25%) in RPBE. In rev-vdW-DF2, all of them were too strong. RPBE's error is mostly that of NH₃ and two alkanes, which it binds too weakly or not at all. In rev-vdW-DF2, 7 differences between them of over 0.2 eV (0.61 on average) were 25% off, and 100% had the right sign. So rev-vdW-DF2 missed our pass mark (0.2 eV and 25%, with differences under 50% off and 85% right in sign). Trends between faces are barely tested. No measured case had a halogen, a precursor or a large ligand, or was on Mo or a compound. In all 26 whole reactions that were checked against tabulated enthalpies (of metal halides, carbonyls and RuO₄), all four methods put the way from the gaseous precursor to the film too far uphill, by a mean 1.6 to 1.9 eV a molecule (47% to 57% of the mean size). Their spread doesn't show this error, and how it's shared among the steps is unknown."], "members": [{"member": "Ru(0001)", "rev-vdW-DF2": -0.39, "r²SCAN+rVV10": -0.37, "optB88-vdW": -0.38, "RPBE": -0.7}, {"member": "Ru(10-11)", "rev-vdW-DF2": -0.15, "r²SCAN+rVV10": -0.21, "optB88-vdW": -0.07, "RPBE": 0.04}, {"member": "Ru(10-15)", "rev-vdW-DF2": -0.67, "r²SCAN+rVV10": -0.67, "optB88-vdW": -0.64, "RPBE": -0.85}, {"member": "RuAl(100)", "rev-vdW-DF2": 0.02, "r²SCAN+rVV10": 0.33, "optB88-vdW": 0.0, "RPBE": 0.1}, {"member": "RuAl(110)", "rev-vdW-DF2": -0.18, "r²SCAN+rVV10": -0.16, "optB88-vdW": -0.11, "RPBE": -0.29}], "agreement": {"margin": 0.05, "all methods but RPBE": {"on_each_member's_sign": {"agree": 4, "disagree": 0, "too_close_to_tell": 1}, "on_each_pair's_order": {"agree": 9, "disagree": 0, "too_close_to_tell": 1}}, "all methods": {"on_each_member's_sign": {"agree": 3, "disagree": 0, "too_close_to_tell": 2}, "on_each_pair's_order": {"agree": 9, "disagree": 0, "too_close_to_tell": 1}}, "r²SCAN+rVV10 against rev-vdW-DF2": {"on_each_member's_sign": {"agree": 4, "disagree": 0, "too_close_to_tell": 1}, "on_each_pair's_order": {"agree": 9, "disagree": 0, "too_close_to_tell": 1}, "mean_difference": 0.058, "mean_absolute_difference_as_percent_of_the_mean_size": 29.1, "mean_absolute_difference_in_changes_between_members_as_percent_of_their_mean_size": 46.9}, "optB88-vdW against rev-vdW-DF2": {"on_each_member's_sign": {"agree": 4, "disagree": 0, "too_close_to_tell": 1}, "on_each_pair's_order": {"agree": 9, "disagree": 0, "too_close_to_tell": 1}, "mean_difference": 0.034, "mean_absolute_difference_as_percent_of_the_mean_size": 14.9, "mean_absolute_difference_in_changes_between_members_as_percent_of_their_mean_size": 16.0}, "RPBE against rev-vdW-DF2": {"on_each_member's_sign": {"agree": 3, "disagree": 0, "too_close_to_tell": 2}, "on_each_pair's_order": {"agree": 9, "disagree": 0, "too_close_to_tell": 1}, "mean_difference": -0.066, "mean_absolute_difference_as_percent_of_the_mean_size": 61.7, "mean_absolute_difference_in_changes_between_members_as_percent_of_their_mean_size": 77.8}}}]}